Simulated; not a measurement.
{"material": "amorphous P₁₂Se₈₈", "nominal_atomic_percent": {"P": 12.0, "Se": 88.0}, "how_its_cells_were_made": "A learned potential (a NEP) cooled 6 melts of about 100 atoms (starting temperature 1200 K) at 0.7 K/ps, under 0.3 GPa, and another, PET-MAD, annealed them. VASP, in r²SCAN+rVV10 without spin, then relaxed each glass's atoms and volume at 0 K. The melts were cooled under a load, which was chosen to bring six trial glasses near their measured densities. So fast a quench leaves more disorder than a real glass has, and the composition may really crystallise or unmix.", "cell": "Number 4 of 6. One cell's values scatter about the glass's.", "atoms_in_the_cell": {"P": 12, "Se": 88}, "structure": {"method": "A learned potential's quench, last relaxed in r²SCAN+rVV10 by our DFT code.", "cubic_cell_side_angstrom": 14.432, "positions_angstrom": {"P": [[11.49, 4.71, 4.9], [8.93, 1.21, 14.25], [2.24, 3.16, 14.3], [2.13, 8.51, 3.04], [12.49, 3.86, 13.83], [3.6, 1.54, 7.16], [13.54, 5.08, 7.51], [6.76, 6.32, 10.72], [7.56, 10.56, 13.07], [10.12, 11.83, 3.34], [6.62, 13.69, 12.32], [0.17, 9.46, 8.81]], "Se": [[12.7, 9.26, 7.5], [7.36, 1.45, 12.6], [11.75, 2.64, 3.87], [5.87, 4.65, 12.02], [3.25, 11.43, 9.53], [4.91, 2.85, 4.36], [4.24, 3.6, 6.49], [9.41, 0.3, 9.43], [4.37, 6.74, 4.98], [2.49, 8.14, 1.0], [12.08, 11.33, 4.43], [11.11, 1.1, 5.49], [6.99, 12.14, 8.93], [9.25, 5.09, 4.57], [2.98, 1.67, 9.16], [13.76, 8.97, 0.01], [8.25, 3.03, 6.95], [11.67, 10.8, 12.04], [6.6, 6.79, 0.03], [2.37, 11.83, 4.59], [9.22, 8.54, 4.16], [3.25, 6.66, 10.14], [13.5, 12.05, 11.08], [6.15, 14.03, 10.01], [8.88, 5.69, 11.28], [9.1, 9.12, 13.22], [1.98, 12.91, 8.2], [2.14, 6.51, 4.15], [0.94, 11.08, 12.07], [13.35, 13.32, 3.95], [5.29, 0.06, 6.91], [2.82, 2.96, 3.23], [14.1, 7.69, 10.15], [3.52, 4.33, 1.35], [10.13, 7.09, 9.82], [1.47, 12.29, 1.31], [5.88, 7.89, 8.0], [3.32, 1.33, 13.54], [13.76, 13.39, 1.72], [9.16, 3.07, 1.1], [11.96, 13.04, 7.4], [11.38, 4.27, 7.11], [0.37, 4.03, 5.98], [7.95, 8.91, 7.58], [0.1, 1.66, 6.5], [8.86, 9.05, 9.78], [11.78, 14.39, 9.3], [11.23, 10.91, 8.28], [0.08, 9.5, 3.51], [14.0, 3.79, 9.38], [5.0, 10.97, 8.1], [9.6, 6.59, 2.81], [5.86, 5.97, 3.38], [12.64, 5.64, 12.39], [5.75, 14.19, 4.53], [13.27, 7.58, 3.49], [1.79, 4.17, 12.53], [4.44, 11.59, 14.38], [6.57, 11.99, 4.51], [5.81, 10.18, 11.61], [1.0, 11.57, 6.53], [8.75, 1.14, 5.75], [8.55, 12.46, 12.28], [4.16, 9.58, 13.2], [13.77, 4.53, 1.18], [1.58, 12.89, 13.5], [4.53, 6.05, 13.36], [1.73, 8.55, 7.3], [7.82, 0.17, 1.6], [3.61, 9.87, 4.25], [6.62, 10.99, 0.68], [8.98, 2.54, 9.27], [12.02, 4.25, 10.56], [0.47, 2.42, 1.15], [10.76, 0.51, 13.5], [4.14, 0.3, 1.06], [6.15, 7.91, 1.96], [12.32, 10.85, 14.26], [10.39, 13.21, 1.73], [8.83, 12.11, 5.23], [5.97, 1.7, 1.54], [12.44, 7.44, 1.14], [1.55, 7.82, 11.49], [2.07, 6.39, 8.17], [6.44, 5.65, 8.55], [10.32, 4.61, 14.21], [9.42, 10.01, 2.3], [2.02, 0.85, 5.55]]}}, "density": {"method": "The volume that VASP's r²SCAN+rVV10 gave after the learned potential's quench.", "known_error": "It was about 4% under the measured density in 32 chalcogenide glasses and films.", "g_per_cm3": 4.04}, "thermal_conductivity": {"method": "Calculated by the harmonic theory of Allen and Feldman, in r²SCAN+rVV10 without spin, by our plane-wave PAW DFT code. That relaxed the cell's atoms again at its volume, to 0.003 eV/Å, and found its force constants by perturbation theory, at 300 eV and Γ. They were interpolated to 4×4×4 wavevectors, with the long-ranged forces of the Born charges. A mode's diffusivity sums its couplings to the others by the heat flux, and we gave that sum's delta function a Gaussian's standard deviation of 0.38 meV, which is four spacings of the lower half of the modes. The modes have Bose–Einstein statistics, and the structure is frozen at every temperature. Anharmonicity, the long free paths of sound waves, any electrons' heat and a film's interfaces are left out.", "known_error": "It usually reads low, and it failed its check on changes. For about 35 chalcogenide glasses and films at room temperature, it gave a median of about 0.75 of the measured value, and 0.6 to 1.15 for eight in ten. Most bulk selenides read about 0.7, as did Ge₂Sb₂Te₅, the best-measured film, while one laboratory's films and two Te-rich glasses mostly read high. It followed the changes among bulk Ge–Ga–Se glasses, but among like tellurides it did worse than assuming none. Other temperatures are unchecked, and many such glasses soften or crystallise below 600 K.", "at_300_k_w_per_m_k": 0.122, "along_x_y_and_z_at_300_k_w_per_m_k": [0.138, 0.116, 0.113], "by_temperature_w_per_m_k": {"100 K": 0.114, "150 K": 0.119, "200 K": 0.121, "250 K": 0.122, "300 K": 0.122, "400 K": 0.123, "500 K": 0.123, "600 K": 0.123}}, "dielectric_response": {"method": "Perturbation theory in r²SCAN+rVV10 by our DFT code, on one shifted k-point, with the ions' part from the harmonic modes at Γ. One soft mode can dominate that part in a cell.", "known_error": "These weren't checked against measurements, and defect levels in a quenched cell's gap can inflate them. In 99 chalcogenide cells the electronic constant was a median 6% above that of a method in VASP, and the static one 9%.", "electronic_dielectric_constant": 7.29, "static_dielectric_constant": 9.02, "mean_born_charges_e": {"P": 1.66, "Se": -0.23}}, "run_times": ["r²SCAN+rVV10 relaxation, perturbation theory with a field and Allen–Feldman sums in our DFT code (100 atoms): 1,011 s on 16 vCPUs (AMD EPYC)."]}